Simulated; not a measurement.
{"material": "amorphous SiO₂", "defect": "Sb in place of Si", "method": "These results are calculated by density functional theory, in the hybrid HSE06 unless a key names another functional. The film is modelled by 6 periodic cells, with no surface, which were chosen from 12 for a low energy, a wide gap and few dangling bonds. First the learned potential PET-MAD-S 1.6 quenched them from the melt at about 80 K/ps, with springs to keep hot anions from pairing. r²SCAN then aged each by keeping whichever of over 100 local disturbances lowered it, and r²SCAN+rVV10 relaxed it to zero stress. Plain r²SCAN then relaxed its atoms once more. Each site is a random Si atom of a cell. The film only relaxes about the defect, and isn't melted or annealed with it, so an impurity that was there during growth may be bonded otherwise. Our plane-wave PAW DFT code relaxed each charge at fixed volume and spin, first in r²SCAN (500 eV) from distorted starts and from the neighbouring charges' structures, and then in HSE06 (450 eV) from the best of those, at the k-point (¼, ¼, ¼), with Γ too for the band edges. Spin–orbit coupling and zero-point motion are left out. Charged cells have Kumagai and Oba's correction, and vertical levels that of Gake et al., both in our own code, with the film's dielectric constants from perturbation theory in r²SCAN, at Γ in one to three of its cells.", "known_error": "In our tests, mostly on vacancies, H and main-group guests in oxides and nitrides, a site's thermodynamic level in HSE06 moved by 0.05 eV in VASP at the same structures (root mean square), by 0.2 in a cell four times as large, and by 0.2 with 60% more starts, which moved a mean of six sites by 0.1. Most hardly moved, and a few by 1 eV or more. Those starts moved HSE06's vertical levels by 0.4 eV, and formation energies in both HSE06 and r²SCAN by 0.2, apart from two sites in Si₃N₄. Where we compared them, HSE06's gaps of such cells lay from about 1.5 eV under measured ones (SiO₂ and AlN) to about 1 over (Nb₂O₅), so whether a level near an edge is in a real film's gap isn't settled.", "check_against_measurements": "In HSE06, eleven vertical levels in amorphous oxides were 0.9 eV from measured absorption, photoemission and detrapping energies (root mean square), which misses our bar of 0.6, though an absorption also has the attraction that these leave out. The error in a change was 1.2 eV, against 2.1 for predicting none. HSE06's thermodynamic levels in two silicate glasses failed against redox potentials in melts: under 80% of pairs were in order, and changes were worse than predicting none. A melt compensates each charge and these cells don't, and the errors follow the defect's charge, by about 1 eV for each unit.", "warnings": ["Some of these results are doubtful; see the notes after them."], "definitions": "A level is the Fermi level at which two relaxed charges are equal in energy, whatever barrier lies between them. A vertical level keeps the atoms of its first charge, and has no attraction between electron and hole. Each method's edges are its own highest filled and lowest empty levels of the same cell with nothing added. They can be tail states, and they and the film's own traps can lie on the miscoordinated atoms that a fast quench leaves. U is the level at which a charge gains an electron less that at which it loses one. It is given only at sites where every carrier is on or beside the defect, and the spin on the Sb changes in both steps with no bond between anions made or broken, so its mean needn't be the difference of the mean levels. A carrier counts as spread if under about half of it lies in a sphere of 15 atoms' volume. So small a cell can't hold a shallow, hydrogen-like state. A state with no unpaired electron is spin-restricted. Each method has its own state of each charge, which is the lowest that it found, except that one with a spread carrier has to be 0.7 eV lower to count, and one with a carrier trapped elsewhere 0.5 eV. Charges that weren't tried can be lower, as the film itself can trap further carriers. A bond is any contact within 0.45 Å of the covalent radii's sum that no third atom bridges at over 80°. Formation energies have the Fermi level at the method's own valence edge, and exchange atoms with rhombohedral Sb and Si. They leave out what the glass itself gained, where undoing the defect shows a gain. If the Sb held all the change, its formal valence would be the charge plus 4.", "charges_tried": ["+1", "0", "−1"], "sites": 6, "levels": [{"charges": "+1/0", "above_valence_edge_in_hse06_ev": {"mean": 2.79, "standard_deviation": 0.43, "sites": 6}, "below_conduction_edge_in_hse06_ev": {"mean": 4.7, "standard_deviation": 0.41, "sites": 6}, "above_valence_edge_by_site_in_hse06_ev": [3.08, 3.37, 2.44, 2.22, 2.66, 2.99], "above_valence_edge_in_r2scan_ev": {"mean": 1.81, "standard_deviation": 0.44, "sites": 6}}, {"charges": "0/−1", "above_valence_edge_in_hse06_ev": {"mean": 3.53, "standard_deviation": 0.59, "sites": 6}, "below_conduction_edge_in_hse06_ev": {"mean": 3.96, "standard_deviation": 0.56, "sites": 6}, "above_valence_edge_by_site_in_hse06_ev": [3.86, 4.23, 3.49, 3.33, 2.51, 3.76], "above_valence_edge_in_r2scan_ev": {"mean": 2.67, "standard_deviation": 0.59, "sites": 6}}, {"charges": "+1/−1", "above_valence_edge_in_hse06_ev": {"mean": 3.16, "standard_deviation": 0.46, "sites": 6}, "below_conduction_edge_in_hse06_ev": {"mean": 4.33, "standard_deviation": 0.43, "sites": 6}, "above_valence_edge_by_site_in_hse06_ev": [3.47, 3.8, 2.97, 2.77, 2.58, 3.38], "above_valence_edge_in_r2scan_ev": {"mean": 2.24, "standard_deviation": 0.47, "sites": 6}}], "vertical_levels": [{"from_charge": "+1", "to_charge": "0", "above_valence_edge_in_hse06_ev": {"mean": 4.91, "standard_deviation": 0.28, "sites": 6}, "below_conduction_edge_in_hse06_ev": {"mean": 2.59, "standard_deviation": 0.27, "sites": 6}, "above_valence_edge_by_site_in_hse06_ev": [5.09, 5.29, 4.69, 4.56, 5.06, 4.74]}, {"from_charge": "0", "to_charge": "+1", "above_valence_edge_in_hse06_ev": {"mean": 0.82, "standard_deviation": 0.38, "sites": 6}, "below_conduction_edge_in_hse06_ev": {"mean": 6.68, "standard_deviation": 0.36, "sites": 6}, "above_valence_edge_by_site_in_hse06_ev": [1.0, 1.45, 0.5, 0.4, 0.65, 0.89]}, {"from_charge": "0", "to_charge": "−1", "above_valence_edge_in_hse06_ev": {"mean": 5.23, "standard_deviation": 0.38, "sites": 6}, "below_conduction_edge_in_hse06_ev": {"mean": 2.27, "standard_deviation": 0.36, "sites": 6}, "above_valence_edge_by_site_in_hse06_ev": [5.39, 5.83, 4.87, 4.78, 5.17, 5.31]}, {"from_charge": "−1", "to_charge": "0", "above_valence_edge_in_hse06_ev": {"mean": 2.17, "standard_deviation": 0.64, "sites": 6}, "below_conduction_edge_in_hse06_ev": {"mean": 5.32, "standard_deviation": 0.61, "sites": 6}, "above_valence_edge_by_site_in_hse06_ev": [2.53, 2.77, 2.3, 2.08, 0.96, 2.38]}], "u_by_charge_in_hse06_ev": {"0": {"mean": 0.74, "standard_deviation": 0.46, "sites": 6}}, "states_in_hse06": [{"charge": "+1", "sites_where_it_is_the_lowest_of_the_charges_tried_somewhere_in_the_gap": 6, "sites_by_unpaired_electrons": {"0": 6}, "bonds_of_the_added_Sb": {"O": {"mean_number": 4.2, "mean_length_angstrom": 1.87}}, "formation_energy_in_r2scan_ev": {"mean": 4.53, "standard_deviation": 0.22, "sites": 6}}, {"charge": "0", "sites_by_where_its_carriers_lie": {"on or beside the defect": 6}, "sites_where_it_is_the_lowest_of_the_charges_tried_somewhere_in_the_gap": 5, "sites_by_unpaired_electrons": {"1": 6}, "sites_by_element_with_most_spin": {"Sb": 6}, "spin_on_the_added_Sb_where_the_state_has_unpaired_electrons": {"mean": 0.43, "standard_deviation": 0.02, "sites": 6}, "bonds_of_the_added_Sb": {"O": {"mean_number": 4.0, "mean_length_angstrom": 1.94}}, "formation_energy_in_r2scan_ev": {"mean": 6.34, "standard_deviation": 0.44, "sites": 6}}, {"charge": "−1", "sites_by_where_its_carriers_lie": {"on or beside the defect": 6}, "sites_where_it_is_the_lowest_of_the_charges_tried_somewhere_in_the_gap": 6, "sites_by_unpaired_electrons": {"0": 6}, "bonds_of_the_added_Sb": {"O": {"mean_number": 3.8, "mean_length_angstrom": 2.03}}, "formation_energy_in_r2scan_ev": {"mean": 9.01, "standard_deviation": 0.82, "sites": 6}}], "film": {"cells": 6, "atoms_in_a_cell": {"O": 72, "Si": 36}, "atoms_of_all_its_cells_by_number_of_bonds_in_r2scan": {"O": {"2": 432}, "Si": {"4": 216}}, "density_in_r2scan_rvv10_g_per_cm3": 2.26, "static_dielectric_constant_in_r2scan": 3.8, "electronic_dielectric_constant_in_r2scan": 2.14, "gap_in_hse06_ev": 7.49, "gap_in_r2scan_ev": 6.37, "cells_found_to_trap_one_hole_stably_with_nothing_added_in_hse06": "2 of 6", "cells_found_to_trap_one_electron_stably_with_nothing_added_in_hse06": "1 of 6"}, "notes_on_the_results": {"warnings": ["HSE06 often shares a hole between two O in silica, as at five of our six sites of Al there, where spin resonance finds it on one."]}, "run_times": ["a batch of r²SCAN relaxations in our DFT code, 74 runs (108 atoms): 15 to 642 s each on 16 vCPUs (AMD EPYC, Intel Xeon).", "a batch of r²SCAN single points in our DFT code, 6 runs (108 atoms): 9 to 12 s each on 16 vCPUs (AMD EPYC).", "a batch of HSE06 relaxations in our DFT code, 30 runs (108 atoms): 73 to 268 s each on 16 vCPUs (AMD EPYC).", "a batch of HSE06 single points in our DFT code, 12 runs (108 atoms): 28 to 551 s each on 16 vCPUs (AMD EPYC)."]}